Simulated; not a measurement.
{"formula": "KHf2(AsO4)3", "space_group": "R-3c", "property": "band gap", "method": {"name": "HSE06, without phonons or spin–orbit coupling, but for the values that name the coupling", "program": "dft"}, "notes": ["The change that spin–orbit coupling makes to the gap is from HSE06 made self-consistent with it."], "values": {"band_gap_eV": 6.28, "gap_type": "direct", "valence_top_at": "Γ", "conduction_bottom_at": "Γ", "least_direct_gap_eV": 6.28, "band_gap_with_spin_orbit_eV": 6.28, "least_direct_gap_with_spin_orbit_eV": 6.28}, "structure": {"cell": {"a": 9.08, "c": 24.404}, "sites": [["K", "6b", 0, 0, 0], ["Hf", "12c", 0, 0, 0.1473], ["As", "18e", 0.2846, 0, 0.25], ["O", "36f", 0.0282, 0.1906, 0.9058], ["O", "36f", 0.0438, 0.2048, 0.1945]], "relaxed_in": "r²SCAN", "starting_structure": "a calculated one from the Materials Cloud three-dimensional crystals database, as copied in the data set Massive Atomic Diversity"}, "ground_state": {"method": "r²SCAN", "program": "dft", "energy_above_hull_meV_per_atom": 0, "band_gap_eV": 5.06, "band_gap_with_spin_orbit_eV": 5.07, "magnetic_order": "none"}, "notes_on_the_results": {"on_the_method": {"known_error": "In our tests on 19 crystals other than halides to which it gave over 6 eV, HSE06 missed the measured gap, mostly an edge of absorption, by 0.65 eV on average, and was usually too narrow."}}, "run_times": {"this_property": ["HSE06 single point (36 atoms, 2×2×2 k-mesh): 17 s on 16 vCPUs (AMD EPYC).", "HSE06+SOC single point (36 atoms, 2×2×2 k-mesh): 63 s on 32 vCPUs (Intel Xeon).", "Together these used 38 vCPU-minutes."]}}